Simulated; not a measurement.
{"formula": "ScRhZn", "space_group": "P-62m", "property": "electric field gradients and quadrupole couplings", "method": {"name": "r²SCAN", "program": "dft", "known_error": "In our tests on 74 crystals, 83 quadrupole couplings of various elements lay typically 10% from the measured ones, and within 25% four times in five, though small ones can be far off."}, "notes": ["The gradients are for atoms at rest. Vzz is the tensor's principal value of largest size. A coupling is the size of eQVzz/h, for the isotope's tabulated quadrupole moment Q (Stone, IAEA, INDC(NDS)-0833, 2021). A site's number counts its element's sites in the structure's order."], "caution": "Some of these results are doubtful; see the notes after them.", "values": {"sites": {"Sc": {"Vzz_1e21_V_per_m2": -1.83, "asymmetry": 0.83, "Vzz_axis": "at right angles to c", "isotope": "45Sc", "quadrupole_coupling_size_MHz": 9.73, "highest_NQR_line_MHz": 1.93}, "Rh1": {"Vzz_1e21_V_per_m2": -1.59, "asymmetry": 0.0}, "Rh2": {"Vzz_1e21_V_per_m2": 4.37, "asymmetry": 0.0}, "Zn": {"Vzz_1e21_V_per_m2": 5.18, "asymmetry": 0.5, "isotope": "67Zn", "quadrupole_coupling_size_MHz": 15.3, "highest_NQR_line_MHz": 4.39}}}, "structure": {"cell": {"a": 7.29, "c": 3.18}, "sites": [["Sc", "3f", 0.3843, 0, 0], ["Rh", "1a", 0, 0, 0], ["Rh", "2d", "1/3", "2/3", 0.5], ["Zn", "3g", 0.7186, 0, 0.5]], "relaxed_in": "r²SCAN", "starting_structure": "a calculated one from the Alexandria database"}, "ground_state": {"method": "r²SCAN", "program": "dft", "energy_above_hull_meV_per_atom": 87, "magnetic_order": "none"}, "notes_on_the_results": {"notes": ["At Rh1, Rh2 and Zn, a coarser mesh of k-points may change the gradient by up to a quarter, or by 0.04 × 10²¹ V/m² where it is small.", "Where the asymmetry is near 1, Vzz's sign and axis say little.", "The remaining notes are on the crystal's structure and ground state.", "Another structure of this formula, one built by analogy with a form of LuRhZn, in space group Pnma, lies 15 meV per atom below the crystal."]}, "run_times": {"this_property": ["r²SCAN single point with electric field gradients (9 atoms, 3,146 k-points): 31 s on 16 vCPUs (Intel Xeon).", "r²SCAN single point with electric field gradients (9 atoms, 1,620 k-points): 70 s on 4 vCPUs (Intel Xeon).", "Together these used 13 vCPU-minutes."]}}